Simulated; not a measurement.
{"formula": "ThCo2P2", "space_group": "P4/nmm", "property": "magnetic ground state among collinear orders", "method": {"name": "r²SCAN", "program": "dft", "known_error": "On metals of V to Ni other than oxides and halides in our tests, it told rightly whether a magnet has a net moment or is an antiferromagnet in 82 of 96, made strong magnets' net moments 14% too large on average, and gave moments to 13 of 22 that have no magnetic order. Its competing phases and elements may have used one too. Put on one zero, their energies agreed within 0.13 meV per atom in nine of ten, but about one magnetic run in fifty ended in another state."}, "notes": ["The moments are spins alone, and a site's is that within a sphere whose radius is about 0.4 of its atom's shortest bond.", "A label such as Co1 counts that element's sites, in the structure's order.", "The values with spin–orbit coupling rest on a further run, with no atom moved and the spins started along c. All the others leave it out.", "r²SCAN can give a metal moments that are too large, or that the real one lacks, and can choose the wrong order."], "caution": "Some of these results are doubtful; see the notes after them.", "structure": {"origin_choice": 2, "cell": {"a": 4.028, "c": 9.042}, "sites": [["Th", "2c", 0.25, 0.25, 0.2494], ["Co", "2a", 0.75, 0.25, 0], ["Co", "2c", 0.25, 0.25, 0.6084], ["P", "2b", 0.75, 0.25, 0.5], ["P", "2c", 0.25, 0.25, 0.8702]], "relaxed_in": "r²SCAN", "starting_structure": "a calculated one from the Materials Project"}, "values": {"magnetic_order": "antiferromagnetic", "kind_of_order_is_decided_in_this_method": false, "net_moment_μB_per_formula_unit": 0.0, "site_moments_μB": {"Th": [0.07, -0.07], "Co1": [0.91, -0.91], "Co2": [0.05, -0.05]}, "with_spin_orbit": {"sizes_of_spin_moments_μB": {"Co": {"from": 0.05, "to": 0.9}}}, "without_it_on_the_same_k_points": {"sizes_of_spin_moments_μB": {"Co": {"from": 0.05, "to": 0.91}}}, "list_of_orders": [{"order": "the ground state's order (spins opposed in none of the Co1–Co1 pairs at 2.85 Å, none at 4.03 Å and all at 9.04 Å)", "energy_meV_per_magnetic_atom": -0.2}, {"order": "parallel spins", "energy_meV_per_magnetic_atom": 0}, {"order": "spins opposed in 1/4 of the Co1–Co1 pairs at 2.85 Å, half at 4.03 Å and none at 9.04 Å", "energy_meV_per_magnetic_atom": 47}, {"order": "spins opposed in half of the Co1–Co1 pairs at 2.85 Å, all at 4.03 Å and none at 9.04 Å", "energy_meV_per_magnetic_atom": 81}, {"order": "spins opposed in all of the Co1–Co1 pairs at 2.85 Å, none at 4.03 Å and none at 9.04 Å (0.6 μB on Co)", "energy_meV_per_magnetic_atom": 174}]}, "ground_state": {"method": "r²SCAN", "program": "dft", "energy_above_hull_meV_per_atom": 0}, "notes_on_the_results": {"notes": ["By their coarse meshes of k-points, the list's energies can be several meV off.", "Learned potentials relaxed some other structures of this formula and put them higher, and DFT didn't calculate them, so one may still be lower.", "The magnetic order is undecided, since the lowest states are too close to rank with confidence. One of them has a net moment of 0.7 μB per formula unit, and the values are for another. Spins are parallel out to 9.01 Å, and opposed in all of the Co1–Co1 pairs at 9.04 Å and in all at 9.48 Å. The spins form alternating (001) layers, 9.0 Å apart.", "This is the lowest state found from ten collinear starts. The list's distances and energies, per magnetic atom, are from rougher runs with fewer k-points, on the structure relaxed from parallel spins. With the full k-points, and relaxed only where that promised a gain, this state lies 1.0 meV per magnetic atom below parallel spins. Relaxing this order promised next to no gain, so its structure is the one to which the parallel start relaxed. The list leaves out further states, from +86 up. The atoms that count as magnetic here are half of the Co."]}}